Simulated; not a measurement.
{"formula": "RbNiPuSe3", "space_group": "P2_1/m", "property": "relaxed structure and formation energy", "method": {"name": "r²SCAN+rVV10", "program": "dft", "known_error": "On compounds of Pa to Cm in our tests, with or without rVV10, it missed over 50 measured formation enthalpies by 0.07 to 0.08 eV per atom and 147 volumes by 2.2% on average."}, "notes": ["A learned potential took the relaxation's first steps, and DFT finished it. No distortion of lower symmetry was looked for, except any that an order of spins or orbitals brings, so the crystal may be unstable against one.", "The values with spin–orbit coupling rest on a further run, with no atom moved and the spins started along c. All the others leave it out. With Pa to Cm we haven't tested the coupling's effect on the formation energy against measurement, and it can differ much between functionals and between programs.", "The hull is built from a list of measured and predicted phases of these elements, in the same method. Most of those were relaxed by a learned potential and then loosely by DFT, which in a few left the potential's cell as it was.", "In our tests the cohesive energies of 22 transition metals missed by 0.4 eV per atom on average, and a compound carries its elements' errors in proportion.", "In our tests the cohesive energies of Th to Cm missed by up to 1 eV per atom.", "The density takes Pu's mass number as 244.", "The states at the Fermi level are averaged over about 0.1 eV.", "A label such as Se1 counts that element's sites, in the structure's order.", "Our list of phases has no other structure of this formula, so none was compared.", "A partly filled 5f shell has several states in r²SCAN, and a calculation can end in one that is up to 0.1 eV per atom above the lowest, with another gap and another ranking of the magnetic orders.", "The moments on plutonium are the spins alone, without the orbital moment, which opposes the spin and is usually as large or larger. The real moments on plutonium, and their order, may be quite different, or they may vanish. With five 5f electrons plutonium's real moment is about 1 μB at most, and with six it is zero, so a larger spin here doesn't mean a larger real moment.", "Plutonium has no stable isotope, so this crystal is radioactive.", "r²SCAN puts the filled 5f levels of plutonium too high and the empty ones too low, which can close a gap.", "Without a U, r²SCAN+rVV10 can turn an insulating sulfide or selenide with moments into a metal, as r²SCAN did GaV₄S₈ in our tests, though most such metals had no gap in HSE06 either.", "r²SCAN+rVV10 can give a metal moments that are too large, or that the real one lacks, and can choose the wrong order."], "caution": "Some of these results are doubtful; see the notes after them.", "values": {"formation_energy_eV_per_atom": -1.287, "energy_above_hull_meV_per_atom": 46, "cohesive_energy_eV_per_atom": 4.21, "band_gap_eV": 0.0, "states_at_fermi_level_per_eV_per_atom": 0.64, "unenhanced_sommerfeld_coefficient_mJ_per_K2_per_mol_of_atoms": 1.52, "density_g_per_cm3": 6.02, "volume_Å3_per_atom": 28.73, "magnetic_order": "antiferromagnetic", "kind_of_order_is_decided_in_this_method": false, "net_moment_μB_per_formula_unit": 0.0, "formation_energy_with_spin_orbit_eV_per_atom": -1.289, "band_gap_with_spin_orbit_eV": 0.0, "states_at_fermi_level_with_spin_orbit_per_eV_per_atom": 0.63, "dimensions_of_bonding": 3, "is_polar": false, "nearest_neighbours_Å": {"Ni–Se": 2.36, "Pu–Se": 2.83, "Rb–Se": 3.43}, "neighbours": {"Rb": "7 Se at 3.43 to 3.51 Å", "Ni": "4 Se (1 at 2.36, 1 at 2.41 and 2 at 2.44 Å) and 2 Ni at 2.75 Å [NiSe₄ tetrahedron, angles 106 to 115°]", "Pu": "6 Se (2 at 2.83, 1 at 2.84 and 3 at 2.88 Å) [PuSe₆ octahedron, angles 87 to 94°]", "Se1": "1 Ni at 2.41 Å, 2 Pu at 2.83 Å and 3 Rb (2 at 3.48 and 1 at 3.51 Å)", "Se2": "3 Pu at 2.88 Å and 2 Rb at 3.43 Å", "Se3": "3 Ni (1 at 2.36 and 2 at 2.44 Å), 1 Pu at 2.84 Å and 2 Rb at 3.49 Å"}, "shortest_distances_of_other_pairs_Å": {"Ni–Pu": 3.44, "Rb–Ni": 3.84}, "lowest_mixture_of_other_formulas": [{"formula": "RbPuSe2", "space_group": "R-3m", "share_of_atoms": 0.667, "formation_energy_eV_per_atom": -1.82, "structure_is_by_analogy": true}, {"formula": "NiSe", "space_group": "P6_3/mmc", "share_of_atoms": 0.333, "formation_energy_eV_per_atom": -0.36, "structure_is_from": "the Materials Project"}], "energy_above_that_mixture_meV_per_atom": 46}, "structure": {"cell": {"a": 9.277, "b": 4.131, "c": 9.503, "beta": 108.81}, "sites": [["Rb", "2e", 0.2012, 0.25, 0.2388], ["Ni", "2e", 0.0782, 0.25, 0.5874], ["Pu", "2e", 0.6762, 0.25, 0.1556], ["Se", "2e", 0.1169, 0.25, 0.8511], ["Se", "2e", 0.5374, 0.25, 0.8368], ["Se", "2e", 0.8114, 0.25, 0.4698]], "relaxed_in": "r²SCAN+rVV10", "before_relaxation": {"source": "a calculated one from the Alexandria database", "space_group": "P2_1/m", "cell": {"a": 9.41, "b": 4.103, "c": 9.71, "beta": 110.21}, "sites": [["Rb", "2e", 0.2036, 0.25, 0.2405], ["Ni", "2e", 0.0796, 0.25, 0.5888], ["Pu", "2e", 0.678, 0.25, 0.1555], ["Se", "2e", 0.12, 0.25, 0.8512], ["Se", "2e", 0.534, 0.25, 0.8416], ["Se", "2e", 0.8143, 0.25, 0.4643]]}}, "notes_on_the_results": {"notes": ["Through its 4 Se, Ni shares edges with 2 Ni and 2 Pu, and corners with 2 Ni (Ni–Se–Ni 115°) and 1 Pu. Through its 6 Se, Pu shares edges with 2 Ni and 4 Pu, and a corner with 1 Ni. That count leaves out Rb.", "The formation energy is relative to bcc Rb, ferromagnetic fcc Ni, distorted δ-Pu (not its usual form, antiferromagnetic in r²SCAN+rVV10, unlike the real metal) and trigonal Se.", "The magnetic order is undecided, since the lowest states are too close to rank with confidence."]}, "run_times": {"relaxation_and_ground_state": ["The learned potential PET-OMat, first guess at the structure, which DFT may not use (12 atoms): 9 s on 4 vCPUs (AMD EPYC).", "r²SCAN+rVV10 single point (12 atoms, 32 k-points, spin-polarised): 13 min on 4 vCPUs (Intel Xeon).", "r²SCAN+rVV10 single point, 34 runs (spin-polarised): from 54 s (12 atoms, 100 k-points, light settings) to 14 min (24 atoms, 50 k-points, light settings) on 16 vCPUs, summing to 1.8 h.", "r²SCAN+rVV10 relaxation, 4 runs (spin-polarised): from 8.6 min (12 atoms, 120 k-points, 6 steps) to 21 min (24 atoms, 60 k-points, 6 steps) on 16 vCPUs (Intel Xeon), summing to 53 min.", "r²SCAN+rVV10 single point with band energies (24 atoms, 144 k-points, bands at 114 k-points, spin-polarised): 13 min on 16 vCPUs (Intel Xeon).", "r²SCAN+rVV10 single point with density of states (24 atoms, 30 k-points, 240-point k-mesh for the density of states, spin-polarised): 7.7 min on 16 vCPUs (Intel Xeon).", "r²SCAN+rVV10+SOC single point with density of states (24 atoms, 30 k-points, 240-point k-mesh for the density of states): 42 min on 16 vCPUs (Intel Xeon).", "Together these used 61 vCPU-hours."]}}